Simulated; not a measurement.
{"formula": "Ta2Ir2SnSi", "space_group": "Pm", "property": "Mössbauer parameters", "of": {"nucleus": "193Ir"}, "method": {"name": "r²SCAN", "program": "dft", "known_error": "These runs use's own PAW data, which differ from the ground state's."}, "notes": ["Spin–orbit coupling is left out, which can move the gradients at and beside Ta, Ir and Sn. In our tests it moved some heavy elements' by next to nothing, and Bi's in Bi₂Se₃ by over half.", "Where the asymmetry is near 1, the signs and Vzz's axis say little.", "The remaining notes are on the crystal's structure and ground state.", "In an intermetallic compound, boride, carbide or silicide of a transition metal, the gap in r²SCAN can be too wide as well as too narrow."], "structure": {"cell": {"a": 10.49, "b": 4.279, "c": 10.511, "beta": 109.46}, "sites": [["Ta", "1a", 0, 0, 0], ["Ta", "1a", 0.2433, 0, 0.7532], ["Ta", "1a", 0.4924, 0, 0.487], ["Ta", "1a", 0.7507, 0, 0.247], ["Ta", "1b", 0.1212, 0.5, 0.3647], ["Ta", "1b", 0.3694, 0.5, 0.1214], ["Ta", "1b", 0.6266, 0.5, 0.8763], ["Ta", "1b", 0.8677, 0.5, 0.6211], ["Ir", "1a", 0.0007, 0, 0.2415], ["Ir", "1a", 0.2413, 0, 0.9996], ["Ir", "1a", 0.497, 0, 0.7476], ["Ir", "1a", 0.7364, 0, 0.4872], ["Ir", "1b", 0.1184, 0.5, 0.6333], ["Ir", "1b", 0.3683, 0.5, 0.3602], ["Ir", "1b", 0.6326, 0.5, 0.1302], ["Ir", "1b", 0.8799, 0.5, 0.8802], ["Sn", "1a", 0.4979, 0, -0.0001], ["Sn", "1a", 0.7474, 0, 0.746], ["Sn", "1a", 0.9965, 0, 0.4962], ["Sn", "1b", 0.3685, 0.5, 0.6189], ["Si", "1a", 0.2462, 0, 0.2441], ["Si", "1b", 0.1202, 0.5, 0.8749], ["Si", "1b", 0.6209, 0.5, 0.368], ["Si", "1b", 0.8747, 0.5, 0.1223]], "relaxed_in": "r²SCAN", "starting_structure": "a calculated one from the Open Quantum Materials Database"}, "values": {"sites": {"Ir1": {"isomer_shift_mm_per_s": 1.48, "quadrupole_splitting_mm_per_s": 0.72, "Vzz_1e21_V_per_m2": 4.55, "asymmetry": 0.4, "Vzz_axis": "along c (along its bonds to Sn and Ta)"}, "Ir2": {"isomer_shift_mm_per_s": 1.49, "quadrupole_splitting_mm_per_s": 0.8, "Vzz_1e21_V_per_m2": 5.02, "asymmetry": 0.49, "Vzz_axis": "along its bonds to Sn and Ta"}, "Ir3": {"isomer_shift_mm_per_s": 1.13, "quadrupole_splitting_mm_per_s": 0.46, "Vzz_1e21_V_per_m2": 2.97, "asymmetry": 0.06, "Vzz_axis": "along its bonds to Sn and Ta"}, "Ir4": {"isomer_shift_mm_per_s": 1.4, "quadrupole_splitting_mm_per_s": -0.94, "Vzz_1e21_V_per_m2": -5.81, "asymmetry": 0.51, "Vzz_axis": "along b"}, "Ir5": {"isomer_shift_mm_per_s": 1.29, "quadrupole_splitting_mm_per_s": 0.19, "Vzz_1e21_V_per_m2": 1.13, "asymmetry": 0.84, "Vzz_axis": "along b"}, "Ir6": {"isomer_shift_mm_per_s": 1.52, "quadrupole_splitting_mm_per_s": 0.68, "Vzz_1e21_V_per_m2": 4.3, "asymmetry": 0.38, "Vzz_axis": "along its bonds to Sn and Ta"}, "Ir7": {"isomer_shift_mm_per_s": 1.35, "quadrupole_splitting_mm_per_s": -0.96, "Vzz_1e21_V_per_m2": -5.93, "asymmetry": 0.57, "Vzz_axis": "along its bonds to Si and Ta"}, "Ir8": {"isomer_shift_mm_per_s": 1.35, "quadrupole_splitting_mm_per_s": -1.15, "Vzz_1e21_V_per_m2": -6.8, "asymmetry": 0.77, "Vzz_axis": "at 16° to its shortest bond (to Si)"}}, "mean_isomer_shift_mm_per_s": 1.38}, "ground_state": {"method": "r²SCAN", "program": "dft", "energy_above_hull_meV_per_atom": 47, "magnetic_order": "none"}, "notes_on_the_results": {"notes": ["The parameters are for atoms at rest. Velocities are for the γ ray of 73 keV. The splitting has the sign of eQVzz, for the ground level's tabulated quadrupole moment Q of +751 mb (Stone, IAEA, INDC(NDS)-0833, 2021). A site's number counts its element's sites in the structure's order.", "By Löwdin's projections in the DFT code, Ir4's d orbitals hold 7.97 electrons, and dxy + dx²−y² − (dxz + dyz)/2 − dz² is −0.01, with z along the axis of Vzz; Ir7's d orbitals hold 7.98 electrons, and dxy + dx²−y² − (dxz + dyz)/2 − dz² is 0.00, with z along the axis of Vzz; Ir8's d orbitals hold 7.98 electrons, and dxy + dx²−y² − (dxz + dyz)/2 − dz² is 0.00, with z along the axis of Vzz. These counts move charge from anions to cations, so they compare only between sites with like neighbours, and to about 0.03 electron. A positive imbalance makes Vzz more positive, but uneven p orbitals, which aren't counted, often outweigh it.", "The isomer shift is against Ir metal, from the density at the nucleus by a straight line that is fitted to the measured shifts of 7 sites. So few sites make the known error itself unsure, and five of them are complex ions, which we calculated in salts of our own choice."]}, "run_times": {"this_property": ["r²SCAN single point with electric field gradients (24 atoms, 84 k-points): 4.1 min on 4 vCPUs (Intel Xeon).", "r²SCAN single point (24 atoms, 84 k-points): 37 s on 16 vCPUs (AMD EPYC).", "Together these used 26 vCPU-minutes."]}}